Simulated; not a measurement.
{"formula": "La3Pt2Si2N3", "space_group": "I4/mmm", "property": "relaxed structure and formation energy", "method": {"name": "r²SCAN", "program": "dft", "known_error": "On compounds other than oxides and halides in our tests, it missed measured formation enthalpies by 0.06 eV per atom and volumes by 1.6% on average. Its competing phases and elements may have used any of our builds. Put on one zero, their energies agreed within 0.13 meV per atom in nine of ten, but about one magnetic run in fifty ended in another state."}, "notes": ["A learned potential took the relaxation's first steps, and DFT finished it. No distortion of lower symmetry was looked for, except any that an order of spins or orbitals brings, so the crystal may be unstable against one.", "The values with spin–orbit coupling rest on a further run, with no atom moved. All the others leave it out.", "The hull is built from a list of measured and predicted phases of these elements, in the same method. Most of those were relaxed by a learned potential and then loosely by DFT, which in a few left the potential's cell as it was.", "In our tests the cohesive energies of 22 transition metals missed by 0.4 eV per atom on average, and a compound carries its elements' errors in proportion.", "The states at the Fermi level are averaged over about 0.1 eV.", "A label such as La1 counts that element's sites, in the structure's order.", "The formation energy is relative to double hcp La, fcc Pt, diamond Si and N₂ molecules.", "Our list of phases has no other structure of this formula, so none was compared."], "values": {"formation_energy_eV_per_atom": -1.395, "energy_above_hull_meV_per_atom": 42, "cohesive_energy_eV_per_atom": 6.08, "band_gap_eV": 0.0, "states_at_fermi_level_per_eV_per_atom": 0.37, "unenhanced_sommerfeld_coefficient_mJ_per_K2_per_mol_of_atoms": 0.87, "density_g_per_cm3": 8.74, "volume_Å3_per_atom": 17.2, "magnetic_order": "none", "formation_energy_with_spin_orbit_eV_per_atom": -1.388, "band_gap_with_spin_orbit_eV": 0.0, "states_at_fermi_level_with_spin_orbit_per_eV_per_atom": 0.37, "dimensions_of_bonding": 3, "is_polar": false, "nearest_neighbours_Å": {"Si–N": 1.72, "Pt–Si": 2.42, "La–N": 2.45}, "neighbours": {"La1": "6 N (2 at 2.45 and 4 at 2.77 Å, the nearest two 180° apart) and 12 La (8 at 3.76 and 4 at 3.92 Å) [LaN₆ octahedron, uneven bonds]", "La2": "5 N (1 at 2.55 and 4 at 2.78 Å), 4 Si at 3.22 Å, 4 Pt at 3.62 Å and 8 La (4 at 3.76 and 4 at 3.92 Å)", "Pt": "4 Si at 2.42 Å and 4 Pt at 2.77 Å", "Si": "1 N at 1.72 Å, 4 Pt at 2.42 Å and 4 La at 3.22 Å", "N1": "6 La (2 at 2.55 and 4 at 2.77 Å) [NLa₆ octahedron]", "N2": "1 Si at 1.72 Å and 5 La (1 at 2.45 and 4 at 2.78 Å) [NSiLa₅ octahedron, uneven bonds]"}, "shortest_distances_of_other_pairs_Å": {"Si–Si": 3.92}, "lowest_mixture_of_other_formulas": [{"formula": "La5Si3N9", "space_group": "Cmce", "share_of_atoms": 0.567, "formation_energy_eV_per_atom": -1.586, "structure_is_from": "the Materials Project"}, {"formula": "LaPt2Si", "space_group": "Cmcm", "share_of_atoms": 0.267, "formation_energy_eV_per_atom": -1.232, "structure_is_from": "OQMD"}, {"formula": "LaPtSi", "space_group": "I4_1md", "share_of_atoms": 0.1, "formation_energy_eV_per_atom": -1.249, "structure_is_from": "the Materials Project"}, {"formula": "LaPt", "space_group": "Cmcm", "share_of_atoms": 0.067, "formation_energy_eV_per_atom": -1.273, "structure_is_from": "the Materials Project"}], "energy_above_that_mixture_meV_per_atom": 42}, "structure": {"cell": {"a": 3.922, "c": 22.356}, "sites": [["La", "2a", 0, 0, 0], ["La", "4e", 0, 0, 0.3861], ["Pt", "4d", 0, 0.5, 0.25], ["Si", "4e", 0, 0, 0.1867], ["N", "2b", 0, 0, 0.5], ["N", "4e", 0, 0, 0.1096]], "relaxed_in": "r²SCAN", "before_relaxation": {"source": "a calculated one, made by putting other elements into a structure from the Materials Project or the Crystallography Open Database and relaxing it with the learned potential PET-OMat", "space_group": "I4/mmm", "cell": {"a": 3.925, "c": 22.502}, "sites": [["La", "2a", 0, 0, 0], ["La", "4e", 0, 0, 0.3862], ["Pt", "4d", 0, 0.5, 0.25], ["Si", "4e", 0, 0, 0.1859], ["N", "2b", 0, 0, 0.5], ["N", "4e", 0, 0, 0.1087]]}}, "notes_on_the_results": {"notes": ["Through its 6 N, La1 shares edges with 12 La, and corners with 4 La (La–N–La 180°). Through its 5 N, La2 shares edges with 8 La, and corners with 5 La (La–N–La 176 to 180°). That count leaves out Pt and Si.", "No lower state came from starting with parallel or opposed spins."]}, "run_times": {"relaxation_and_ground_state": ["The learned potential PET-MAD, first guess at the structure, which DFT may not use (10 atoms): 12 s on 4 vCPUs (Intel Xeon).", "r²SCAN single point, 11 runs: from 4 s (10 atoms, 200 k-points, light settings) to 31 s (10 atoms, 243 k-points, spin-polarised, light settings) on 4 vCPUs, summing to 2.6 min.", "r²SCAN relaxation, 2 runs (10 atoms): 16 s (675 k-points, 4 steps) and 18 s (256 k-points, 5 steps) on 4 vCPUs (Intel Xeon).", "r²SCAN single point with band energies (10 atoms, 256 k-points, bands at 119 k-points): 7 s on 16 vCPUs (AMD EPYC).", "r²SCAN single point with density of states (10 atoms, 144 k-points, 1,152-point k-mesh for the density of states): 19 s on 4 vCPUs (Intel Xeon Platinum 8488C).", "r²SCAN+SOC single point with density of states (10 atoms, 144 k-points, 1,152-point k-mesh for the density of states): 3 s on one H100 GPU.", "Together these used 16 vCPU-minutes and 3 s of an H100."]}}